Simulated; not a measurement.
{"formula": "BaTm2ZnO5", "space_group": "Pnma", "property": "relaxed structure and ground state", "method": {"name": "r²SCAN", "program": "our DFT code", "in_general": "The crystal is relaxed with density functional theory in our DFT code, a plane-wave PAW code, using r²SCAN, a meta-GGA functional, with spin. DFT starts from a learned potential's guess (PET-MAD or PET-OMat) where that lies near the starting structure, and from the starting structure too where the guess goes far. A few collinear magnetic orders are tried wherever a moment survives, and the relaxation keeps the starting symmetry unless such an order lowers it. All this is at 0 K, for perfectly ordered crystals, without zero-point energy, spin–orbit coupling, a Hubbard U or long-range dispersion forces.", "caveats": ["Tm's empty 4f level may really lie below the conduction band, and narrow the gap.", "Holding 4f in the core leaves false steps in formation energy. Beyond La's own error against measurement, our sesquioxides in plain r²SCAN are bound too weakly by 0.4 eV for each Pr, 0.25 for Nd and 0.1 for Sm, and too strongly by up to 0.1 for Tb to Er and 0.2 for Tm.", "The steps are smaller in alloys. The energy above competing phases mostly cancels these steps. A frozen 4f shell overstates the lanthanides' contraction. In our r²SCAN tests against measured cells, insulators' volumes were typically 2% too large with Pr or Nd and 1 to 2% too small with Dy to Tm, against 0.5% too large with Y, La or Lu.", "Our PAW files hold the 4f electrons of Tm in the core, as those of a trivalent ion, so its 4f moments and levels are left out unless a method treats that shell by name."]}, "notes": ["Tm is calculated as trivalent, with its 4f electrons held in the core, so their moment and levels are left out. Its PAW file is pslibrary's, regenerated by Quantum ESPRESSO 7.5's atomic code with an added f projector that was set by agreement with VASP.", "Holding 4f in the core leaves false steps in formation energy. Beyond La's own error against measurement, our sesquioxides in plain r²SCAN are bound too weakly by 0.4 eV for each Pr, 0.25 for Nd and 0.1 for Sm, and too strongly by up to 0.1 for Tb to Er and 0.2 for Tm. Gd's and Lu's, with 4f in the valence, are 0.15 and 0.2 too weak on that scale. The steps are smaller in alloys. The energy above competing phases mostly cancels these steps. A frozen 4f shell overstates the lanthanides' contraction. In our r²SCAN tests against measured cells, insulators' volumes were typically 2% too large with Pr or Nd and 1 to 2% too small with Dy to Tm, against 0.5% too large with Y, La or Lu. Tm's empty 4f level may really lie below the conduction band, and narrow the gap."], "structure": {"cell": {"a": 12.168, "b": 5.64, "c": 6.968}, "sites": [["Ba", "4c", 0.1008, 0.25, 0.0781], ["Tm", "4c", 0.2079, 0.25, 0.6213], ["Tm", "4c", 0.4256, 0.25, 0.9012], ["Zn", "4c", 0.349, 0.25, 0.3092], ["O", "4c", 0.3979, 0.25, 0.5787], ["O", "8d", 0.0659, 0.5006, 0.6639], ["O", "8d", 0.2246, 0.5004, 0.3617]], "relaxed_in": "r²SCAN", "starting_structure": "a measured one from the Crystallography Open Database", "before_relaxation": {"space_group": "Pnma", "cell": {"a": 12.254, "b": 5.678, "c": 7.019}, "sites": [["Ba", "4c", 0.1001, 0.25, 0.0765], ["Tm", "4c", 0.2065, 0.25, 0.6208], ["Tm", "4c", 0.4278, 0.25, 0.8963], ["Zn", "4c", 0.3445, 0.25, 0.3092], ["O", "4c", 0.4029, 0.25, 0.61], ["O", "8d", 0.0769, 0.526, 0.672], ["O", "8d", 0.231, 0.501, 0.367]]}}, "values": {"volume_Å3_per_atom": 13.28, "density_g_per_cm3": 8.62, "band_gap_eV": 3.68, "least_direct_gap_eV": 3.68, "magnetic_order_without_4f_moments": "none"}, "measured": ["Measured at an unlisted temperature: a = 12.254 Å, b = 5.678 Å and c = 7.019 Å (Kaduk et al., Journal of Research of the National Institute of Standards and Technology, 1999; COD 1521353). The relaxed volume is 2.1% smaller. In the measured cell, the relaxed fractional coordinates put every atom within 0.23 Å of its measured place."], "notes_on_the_results": {"notes": ["Relaxed BaTm₂ZnO₅: space group Pnma, 36 atoms in the primitive cell, 13.28 Å³ per atom, 8.62 g/cm³", "Neighbours: Ba has 11 O at 2.70 to 3.24 Å and 1 Zn at 3.16 Å. Tm1 and Tm2 have 7 O at 2.25 to 2.34 Å and 1 Zn at 2.77 to 2.99 Å. Zn has 5 O (1 at 1.97, 2 at 2.02 and 2 at 2.10 Å) and 2 Tm at 2.77 and 2.99 Å [ZnO₅ square pyramid]. O1 has 1 Zn at 1.97 Å, 2 Tm at 2.27 and 2.33 Å and 3 Ba (1 at 2.70 and 2 at 2.82 Å). O2 and O3 have 1 Zn at 2.02 to 2.10 Å, 3 Tm at 2.25 to 2.34 Å and 2 Ba at 2.86 to 3.24 Å. The shortest Tm–Tm distance is 3.29 Å, Ba–Tm 3.44 Å and Ba–Ba 3.89 Å.", "DFT ends in this structure both from the starting structure and from a learned potential's guess.", "Formation energy: −3.239 eV per atom, from bcc Ba (space group Im-3m), hcp Tm (space group P6_3/mmc; taken without spin, though weak 5d moments would lower it by about 25 meV per atom), hcp Zn (space group P6_3/mmc) and O₂ molecules.", "Magnetism: no moments survive from a start with parallel spins. Tm's 4f moment is left out, since its 4f electrons are held in the core.", "Band gap (r²SCAN): 3.68 eV, direct, at Γ."]}, "run_times": {"this_calculation": ["The learned potential PET-OMat, first guess at the structure, which DFT may not use (36 atoms): 8 s on 4 vCPUs (Intel Xeon).", "Our DFT code, r²SCAN single point, 3 runs (36 atoms): from 27 s (80 k-points) to 30 s (24 k-points, spin-polarised) on 16 vCPUs (Intel Xeon), summing to 86 s.", "Our DFT code, r²SCAN relaxation, 2 runs (36 atoms): 17 s (24 k-points, 5 steps) and 20 s (18 k-points, 6 steps) on 16 vCPUs (Intel Xeon).", "Our DFT code, r²SCAN single point with band energies (36 atoms, 24 k-points, bands at 60 k-points): 33 s on 16 vCPUs (Intel Xeon).", "Our DFT code, r²SCAN single point with band energies (36 atoms, 24 k-points, bands at 4 k-points): 27 s on 4 vCPUs (AMD EPYC).", "Together these used 44 vCPU-minutes."]}}